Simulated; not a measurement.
{"formula": "TlS2IO8", "space_group": "C2/m", "property": "effective masses", "method": {"name": "r²SCAN without spin–orbit coupling or phonons, as the bare bands' conductivity masses, averaged over each edge's carriers at 300 K", "program": "The DFT code and BoltzTraP2 26.3.1", "known_error": "We have no test on bands as narrow as its holes', whose masses depend strongly on the functional, and whose real carriers often hop as small polarons, while in our tests the electrons' masses of 12 semiconductors were 8% off HSE06's."}, "notes": ["A carrier's mass is the harmonic mean over directions.", "The distance to the next band is the least at one k-point, among the states within 0.1 eV of the edge.", "Spin–orbit coupling on its heavy atoms can change the masses markedly.", "Values are capped at 50 mₑ. A heavier mass is only rough, and the interpolation's noise can make it far too light.", "Coordinates of k are in the reciprocal axes of the conventional cell.", "The remaining notes are on the crystal's structure and ground state.", "The gap in r²SCAN is typically 20 to 30% too narrow, by our tests."], "structure": {"cell": {"a": 10.813, "b": 5.219, "c": 8.814, "beta": 121.21}, "sites": [["Tl", "2a", 0, 0, 0], ["S", "4i", 0.4065, 0, 0.234], ["I", "2c", 0, 0, 0.5], ["O", "4i", 0.2953, 0, 0.2776], ["O", "4i", 0.3635, 0, 0.0494], ["O", "8j", 0.009, 0.2696, 0.3222]], "relaxed_in": "r²SCAN", "starting_structure": "a calculated one from the Alexandria database"}, "values": {"electron_mass_mₑ": 1.6, "electron_masses_by_direction_mₑ": {"along b": 0.6, "at 12° from the normal to the ab plane": 5.4, "at 12° from a": 35}, "electron_density_of_states_mass_mₑ": 5.9, "effective_density_of_conduction_states_at_300_K_per_cm3": 3.6e+20, "conduction_bottom_at": "zone-boundary point k = (1, 0, 0)", "distance_to_the_next_conduction_band_eV": 0.51, "hole_mass_mₑ": 4.9, "hole_masses_by_direction_mₑ": {"along b": 2.2, "at 3° from c": 6.9, "at 3° from the normal to the bc plane": "over 50"}, "hole_density_of_states_mass_mₑ": 8.6, "effective_density_of_valence_states_at_300_K_per_cm3": 6.4e+20, "valence_top_at": "near k = (0.1, 0.49, −0.5)", "distance_to_the_next_valence_band_eV": 0.2}, "ground_state": {"method": "r²SCAN", "program": "dft", "energy_above_hull_meV_per_atom": 15, "magnetic_order": "none"}, "notes_on_the_results": {"notes": ["Holes, whose edge lies at a point near k = (0.1, 0.49, −0.5): 2.19 mₑ along b, 6.93 at 3° from c and 120 at 3° from the normal to the bc plane, with a harmonic mean of 4.93. Their density-of-states mass, with all bands and valleys, is 8.64 mₑ. At the edge's own wavevector, the next band lies 0.44 eV lower. Among the states within 0.1 eV of the edge, that vertical distance falls to about 0.20 eV."]}, "run_times": {"this_property": ["r²SCAN single point with band energies, 5 runs (12 atoms, 60 k-points): from 6 s (bands at 72 k-points) to 18 s (bands at 320 k-points) on 16 vCPUs (AMD EPYC), summing to 53 s.", "r²SCAN single point with band energies (12 atoms, 60 k-points, bands at 1 k-point): 10 s on 4 vCPUs (Intel Xeon).", "BoltzTraP2, band interpolation and Boltzmann transport (12 atoms, 4 bands, 587 irreducible k-points): 6 s on 4 vCPUs (Intel Xeon).", "Together these used 15 vCPU-minutes."]}}